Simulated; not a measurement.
{"formula": "C11H16N4O2S", "space_group": "P-1", "property": "effective masses", "method": {"name": "r²SCAN+rVV10 without spin–orbit coupling or phonons, as the bare bands' conductivity masses, averaged over each edge's carriers at 300 K", "program": "The DFT code and BoltzTraP2 26.3.1"}, "notes": ["A carrier's mass is the harmonic mean over directions.", "The distance to the next band is the least at one k-point, among the states within 0.1 eV of the edge.", "A density-of-states mass gives the effective density of states at 300 K, and can lie under the conductivity mass where a band isn't parabolic.", "Values are capped at 50 mₑ. A heavier mass is only rough, and the interpolation's noise can make it far too light.", "Coordinates of k are in the reciprocal axes of the conventional cell.", "The remaining notes are on the crystal's structure and ground state.", "In a crystal of molecules, the gap in r²SCAN+rVV10 was typically 35 to 45% narrower than by G₀W₀ in our tests."], "values": {"electron_mass_mₑ": 21, "electron_masses_by_direction_mₑ": {"at 11° from [011]": 10, "at 28° from the normal to the bc plane": 36, "at 17° from [11−1]": "over 50"}, "electron_density_of_states_mass_mₑ": 10, "effective_density_of_conduction_states_at_300_K_per_cm3": 8.4e+20, "conduction_bottom_at": "zone-boundary point k = (0, 0.5, −0.5)", "distance_to_the_next_conduction_band_eV": 0.27, "hole_mass_mₑ": 7.9, "hole_masses_by_direction_mₑ": {"at 17° from the normal to the ab plane": 4.6, "at 17° from b": 7.2, "at 7° from the normal to the bc plane": 46}, "hole_density_of_states_mass_mₑ": 6.0, "effective_density_of_valence_states_at_300_K_per_cm3": 3.7e+20, "valence_top_at": "zone-boundary point k = (0, 0.5, −0.5)", "distance_to_the_next_valence_band_eV": 0.15}, "structure": {"cell": {"a": 7.213, "b": 8.885, "c": 11.04, "alpha": 110.45, "beta": 95.23, "gamma": 107.71}, "sites": [["C", "2i", 0.0244, 0.1866, 0.236], ["C", "2i", 0.0423, 0.0875, 0.8743], ["C", "2i", 0.1053, 0.4971, 0.2931], ["C", "2i", 0.121, 0.3654, 0.3299], ["C", "2i", 0.1825, 0.6677, 0.3828], ["C", "2i", 0.2131, 0.4078, 0.4616], ["C", "2i", 0.2687, 0.4203, -0.0047], ["C", "2i", 0.2735, 0.707, 0.5121], ["C", "2i", 0.2895, 0.5788, 0.552], ["C", "2i", 0.3025, 0.1451, 0.6331], ["C", "2i", 0.3083, 0.314, 0.6289], ["H", "2i", 0.0291, 0.4622, 0.1925], ["H", "2i", 0.1702, 0.7679, 0.3516], ["H", "2i", 0.149, 0.0555, 0.61], ["H", "2i", 0.227, 0.3753, 0.6972], ["H", "2i", 0.2773, 0.551, 0.0127], ["H", "2i", 0.3275, 0.1353, 0.3606], ["H", "2i", 0.3174, 0.4107, 0.0877], ["H", "2i", 0.3293, 0.8387, 0.5848], ["H", "2i", 0.3615, 0.3839, 0.9265], ["H", "2i", 0.3896, 0.1306, 0.2177], ["H", "2i", 0.355, 0.6114, 0.6542], ["H", "2i", 0.3811, 0.0865, 0.5613], ["H", "2i", 0.3766, 0.1646, 0.731], ["H", "2i", 0.3539, 0.7991, 0.8754], ["H", "2i", 0.4618, 0.4041, 0.652], ["H", "2i", 0.4408, 0.178, 0.0403], ["O", "2i", 0.2141, 0.2751, 0.4951], ["O", "2i", 0.4605, 0.7518, 0.8758], ["N", "2i", 0.1026, 0.0589, 0.2147], ["N", "2i", 0.1575, 0.881, 0.8384], ["N", "2i", 0.1999, 0.054, 0.9093], ["N", "2i", 0.2925, 0.0653, 0.261], ["S", "2i", 0.012, 0.2842, 0.9187]], "relaxed_in": "r²SCAN+rVV10", "starting_structure": "a measured one from the Crystallography Open Database"}, "ground_state": {"method": "r²SCAN+rVV10", "program": "dft", "energy_above_hull_meV_per_atom": 229, "magnetic_order": "none"}, "notes_on_the_results": {"notes": ["Electrons, whose edge lies at the zone-boundary point k = (0, 0.5, −0.5): 10.5 mₑ at 11° from [011], 36.3 at 28° from the normal to the bc plane and 56 at 17° from [11−1], with a harmonic mean of 21.3. Their density-of-states mass, with all bands and valleys, is 10.4 mₑ. At the edge's own wavevector, the next band lies 0.47 eV higher. Among the states within 0.1 eV of the edge, that vertical distance falls to about 0.27 eV.", "The remaining notes are on the crystal's structure and ground state.", "Its volume ends 9% smaller than in the measured structure from which it began. The calculation leaves out thermal and zero-point expansion."], "on_the_method": {"known_error": "We have no test on crystals of molecules or on bands as narrow as its electrons' and holes', whose masses depend strongly on the functional, and whose real carriers often hop as small polarons."}}, "run_times": {"this_property": ["r²SCAN+rVV10 single point with band energies, 4 runs (68 atoms, 18 k-points): from 13 s (bands at 51 k-points) to 57 s (bands at 320 k-points) on 16 vCPUs (AMD EPYC), summing to 2.4 min.", "BoltzTraP2, band interpolation and Boltzmann transport (68 atoms, 4 bands, 246 irreducible k-points): 2 s on 4 vCPUs (AMD EPYC).", "Together these used 38 vCPU-minutes."]}}